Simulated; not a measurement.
{"formula": "V4O5F7", "space_group": "P1", "property": "a calculation that gave no result", "of": {"calculation": "a switching path"}, "method": {"name": "a switching path, for the crystal as relaxed in r²SCAN+U (U = 1 eV on V)", "program": "The DFT code for the ground state"}, "notes": ["The remaining notes are on the crystal's structure and ground state.", "In our tests on five chlorides and bromides, the gap in r²SCAN with a U was up to 1.5 eV too narrow. We have tested no fluoride, whose gap may be several eV too narrow.", "r²SCAN+U can choose the wrong magnetic order, or give one to a crystal that really has none.", "A U can give moments to a compound with one d electron that really has none, as it does the metal SrVO₃, and VO₂, whose ions really pair."], "caution": "The crystal's structure or ground state is in some doubt; see the notes after the results.", "structure": {"cell": {"a": 5.141, "b": 5.249, "c": 8.841, "alpha": 106.07, "beta": 90.06, "gamma": 119.07}, "sites": [["V", "1a", 0, 0, 0], ["V", "1a", 0.2068, 0.5286, 0.7589], ["V", "1a", 0.456, 0.0182, 0.4888], ["V", "1a", 0.7378, 0.519, 0.2578], ["O", "1a", 0.0585, 0.3068, 0.8669], ["O", "1a", 0.0906, 0.7832, 0.8205], ["O", "1a", 0.0979, 0.805, 0.4114], ["O", "1a", 0.561, 0.301, 0.3681], ["O", "1a", 0.9531, 0.7884, 0.1122], ["F", "1a", 0.429, 0.2858, 0.0686], ["F", "1a", 0.4375, 0.3058, 0.6673], ["F", "1a", 0.47, 0.7862, 0.6158], ["F", "1a", 0.5869, 0.7973, 0.3211], ["F", "1a", 0.5841, 0.8001, 0.9048], ["F", "1a", 0.9288, 0.283, 0.5721], ["F", "1a", 0.9418, 0.304, 0.1607]], "relaxed_in": "r²SCAN+U (U = 1 eV on V)", "starting_structure": "a calculated one from the Materials Project"}, "ground_state": {"method": "r²SCAN+U", "program": "dft", "energy_above_hull_meV_per_atom": 12, "magnetic_order": "antiferromagnetic", "kind_of_order_is_decided_in_this_method": false}, "notes_on_the_results": {"notes": ["The polarisation would be the change from a reference, a non-polar structure halfway to the reversed crystal, and each one that DFT was given couldn't be relaxed, or changed too far as it relaxed. The search found only far references, which take a large shear, or a shift of over 1.2 Å for some atom or 0.56 Å as a root mean square. A real crystal may well not switch by so long a route.", "The remaining notes are on the crystal's structure and ground state.", "Another structure of this formula, one from the Materials Project in space group P1 too but with its atoms arranged differently, lies 6 meV per atom below the crystal.", "The magnetic order is undecided, since the lowest states are too close to rank with confidence."]}, "run_times": {"this_calculation": ["r²SCAN+U relaxation, unconverged (32 atoms, 30 k-points, spin-polarised, 30 steps): 3.4 min on 16 vCPUs (AMD EPYC).", "r²SCAN+U relaxation, unconverged (32 atoms, 24 k-points, spin-polarised, 40 steps): 35 min on 16 vCPUs (Intel Xeon).", "r²SCAN+U relaxation, unconverged (32 atoms, 30 k-points, spin-polarised, 30 steps): 51 min on 32 vCPUs (AMD EPYC).", "r²SCAN+U relaxation, 5 runs (32 atoms, spin-polarised): from 39 s (48 k-points, 2 steps) to 8.8 min (60 k-points, 37 steps) on 16 vCPUs, summing to 14 min.", "r²SCAN+U single point, 2 runs (32 atoms, spin-polarised): 42 s (80 k-points) and 54 s (96 k-points) on 16 vCPUs (AMD EPYC).", "r²SCAN+U relaxation, with its SCF unconverged (32 atoms, 30 k-points, spin-polarised): 2.2 min on 16 vCPUs (AMD EPYC).", "Together these used 42 vCPU-hours."]}}